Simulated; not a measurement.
{"formula": "Ca3Ir4Ga4", "space_group": "I-43m", "property": "relaxed structure and formation energy", "method": {"name": "r²SCAN", "program": "dft", "known_error": "On alloys and other crystals with few anions or none in our tests, it missed measured formation enthalpies by 0.05 eV per atom and volumes by 1.5% on average. Its competing phases and elements may have used any of our builds. Put on one zero, their energies agreed within 0.13 meV per atom in nine of ten, but about one magnetic run in fifty ended in another state."}, "notes": ["A learned potential took the relaxation's first steps, and DFT finished it. No distortion of lower symmetry was looked for, except any that an order of spins or orbitals brings, so the crystal may be unstable against one.", "The values with spin–orbit coupling rest on a further run, with no atom moved. All the others leave it out.", "The hull is built from a list of measured and predicted phases of these elements, in the same method. Most of those were relaxed by a learned potential and then loosely by DFT, which in a few left the potential's cell as it was.", "In our tests the cohesive energies of 22 transition metals missed by 0.4 eV per atom on average, and a compound carries its elements' errors in proportion.", "The states at the Fermi level are averaged over about 0.1 eV.", "The formation energy is relative to fcc Ca, fcc Ir and α-Ga.", "Our list of phases has no other structure of this formula, so none was compared."], "values": {"formation_energy_eV_per_atom": -0.664, "energy_above_hull_meV_per_atom": 3, "cohesive_energy_eV_per_atom": 4.86, "band_gap_eV": 0.0, "states_at_fermi_level_per_eV_per_atom": 0.39, "unenhanced_sommerfeld_coefficient_mJ_per_K2_per_mol_of_atoms": 0.91, "density_g_per_cm3": 8.77, "volume_Å3_per_atom": 20.1, "magnetic_order": "none", "formation_energy_with_spin_orbit_eV_per_atom": -0.656, "band_gap_with_spin_orbit_eV": 0.0, "states_at_fermi_level_with_spin_orbit_per_eV_per_atom": 0.43, "dimensions_of_bonding": 3, "is_polar": false, "nearest_neighbours_Å": {"Ir–Ga": 2.37, "Ca–Ga": 3.13}, "neighbours": {"Ca": "8 Ga (4 at 3.13 and 4 at 3.63 Å), 4 Ir at 3.15 Å and 4 Ca at 3.81 Å", "Ir": "4 Ga (1 at 2.37 and 3 at 2.53 Å), 3 Ir at 2.78 Å and 3 Ca at 3.15 Å", "Ga": "4 Ir (1 at 2.37 and 3 at 2.53 Å) and 6 Ca (3 at 3.13 and 3 at 3.63 Å)"}, "lowest_mixture_of_other_formulas": [{"formula": "CaIrGa", "space_group": "Pnma", "share_of_atoms": 0.545, "formation_energy_eV_per_atom": -0.673, "structure_is_from": "OQMD"}, {"formula": "CaIr2Ga2", "space_group": "P4/nmm", "share_of_atoms": 0.455, "formation_energy_eV_per_atom": -0.661, "structure_is_from": "OQMD"}], "energy_above_that_mixture_meV_per_atom": 3}, "structure": {"cell": {"a": 7.618}, "sites": [["Ca", "6b", 0, 0.5, 0.5], ["Ir", "8c", 0.1291, 0.1291, 0.1291], ["Ga", "8c", 0.3088, 0.3088, 0.3088]], "relaxed_in": "r²SCAN", "before_relaxation": {"source": "a calculated one, made by putting other elements into a structure from the Materials Project or the Crystallography Open Database and relaxing it with the learned potential PET-OMat", "space_group": "I-43m", "cell": {"a": 7.687}, "sites": [["Ca", "6b", 0, 0.5, 0.5], ["Ir", "8c", 0.1286, 0.1286, 0.1286], ["Ga", "8c", 0.3076, 0.3076, 0.3076]]}}, "notes_on_the_results": {"notes": ["The relaxed crystal is itself among the listed phases, one built by analogy with a form of Sr₃Ir₄Ga₄.", "No lower state came from starting with parallel spins."]}, "run_times": {"relaxation_and_ground_state": ["r²SCAN single point, 5 runs (11 atoms): from 10 s (4×4×4 k-mesh, spin-polarised) to 18 s (8×8×8 k-mesh) on 4 vCPUs (AMD EPYC), summing to 64 s.", "r²SCAN relaxation (11 atoms, 6×6×6 k-mesh, 3 steps): 11 s on 4 vCPUs (AMD EPYC).", "r²SCAN single point with band energies (11 atoms, 6×6×6 k-mesh, bands at 50 k-points): 23 s on 4 vCPUs (AMD EPYC).", "r²SCAN single point with density of states (11 atoms, 5×5×5 k-mesh, 10×10×10 k-mesh for the density of states): 18 s on 4 vCPUs (AMD EPYC).", "r²SCAN+SOC single point with density of states (11 atoms, 5×5×5 k-mesh, 10×10×10 k-mesh for the density of states): 22 s on 16 vCPUs (AMD EPYC).", "Together these used 14 vCPU-minutes."]}}